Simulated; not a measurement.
{"formula": "B4C", "space_group": "Cm", "property": "the bulk modulus, at the volume where the RPA's energy is least", "method": {"name": "the RPA on the bulk modulus, starting from the crystal as relaxed in r²SCAN", "program": "VASP 6.6.1; our DFT code", "by_quantity": ["bulk modulus: RPA"], "in_general": "Exact exchange plus correlation in the random-phase approximation (RPA), on r²SCAN's orbitals, at five volumes, without vibrations. The ground state's own method gives the curve's shape. Against measurements listed by Goldzak et al. (2022) and Levämäki et al. (2014), it missed on average by 2% for seven simple insulators, 4% for ten nonmagnetic transition metals and 7% for five soft metals. r²SCAN missed by 3, 8 and 6%. VASP gives the exchange and correlation energies, or our DFT code for a soft metal, and in a check the other repeats them. Our own scripts choose the cells, combine and extrapolate the runs, and fit the curve.", "caveats": ["The error is judged from the energies' scatter and their changes with the settings, and from the error of the volume, on which a modulus depends steeply. It leaves out the RPA's own error.", "Real boron carbide has mostly B₁₁C icosahedra and C–B–C chains, and is rhombohedral because the C takes different places in different icosahedra. In this ordered monoclinic model it always takes the same."]}, "notes": ["VASP calculated the energy by the RPA, with exact exchange, on r²SCAN's orbitals, at 5.91, 6.53, 7.22, 7.97 and 8.81 Å³ per atom. The cell's shape changes as it does under a slight pressure in r²SCAN. At each volume, r²SCAN relaxed the atoms.", "The error is judged from the energies' scatter and their changes with the settings, and from the error of the volume, on which a modulus depends steeply. It leaves out the RPA's own error. The calculations went as far as 27 k-points."], "structure": {"cell": {"a": 8.753, "b": 5.594, "c": 5.045, "beta": 118.8}, "sites": [["B", "2a", 0, 0, 0], ["B", "2a", 0.1852, 0, 0.6568], ["B", "2a", 0.3834, 0, 0.6312], ["B", "2a", 0.6939, 0, 0.8083], ["B", "4b", 0.0249, 0.1625, 0.324], ["B", "4b", 0.1327, 0.2568, 0.1185], ["B", "4b", 0.2509, 0.2543, 0.5141], ["B", "4b", 0.3566, 0.161, 0.304], ["C", "2a", 0.1965, 0, 0.9944], ["C", "2a", 0.5729, 0, 0.9232], ["C", "2a", 0.8177, 0, 0.701]], "relaxed_in": "r²SCAN", "starting_structure": "a calculated one from the Materials Project"}, "values": {"bulk_modulus_by_the_RPA_in_GPa": 245}, "notes_on_the_results": {"notes": ["Bulk modulus by the RPA: 245 ± 11 GPa, at zero pressure and without vibrations. That is at 7.23 Å³ per atom, where its energy is least.", "From the same cells r²SCAN gives 245 GPa, at its own 7.22 Å³ per atom.", "At those volumes the RPA's energy lies 246, 59, 0, 52 and 196 meV per atom above the lowest of them, and r²SCAN's figures are 243, 58, 0, 53 and 199.", "r²SCAN's curve is scaled and tilted to fit the RPA's energies, which scatter about it by 0.8 meV per atom. The symmetry is kept, so nothing here tests whether the crystal is stable."], "on_the_method": {"uncertainty_of_the_calculation": {"bulk modulus": "11 GPa"}}}, "run_times": {"this_calculation": ["Our DFT code, r²SCAN relaxation in a fixed cell, 9 runs (15 atoms, 392 k-points): from 19 s (3 steps) to 55 s (5 steps) on 16 vCPUs, summing to 5.8 min."]}}